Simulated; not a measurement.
{"formula": "NaZnP", "space_group": "P4/nmm", "property": "band gap", "method": {"name": "HSE06, without phonons or spin–orbit coupling, but for the values that name the coupling", "program": "dft", "known_error": "In our tests on 150 semiconductors to which it gave 1 to 4 eV, HSE06 missed the measured gap by 0.3 eV on average, and was up to about 1 eV too narrow in ionic ones."}, "notes": ["The remaining notes are on the crystal's structure and ground state.", "A real form can lie above another if it is made at high pressure or temperature. DFT can also misrank two forms, as r²SCAN puts rutile above anatase, and hcp Co above bcc."], "caution": "The crystal's structure or ground state is in some doubt; see the notes after the results.", "structure": {"origin_choice": 2, "cell": {"a": 4.03, "c": 6.864}, "sites": [["Na", "2c", 0.25, 0.25, 0.3552], ["Zn", "2a", 0.75, 0.25, 0], ["P", "2c", 0.25, 0.25, 0.7886]], "relaxed_in": "r²SCAN", "starting_structure": "a calculated one from the Materials Project"}, "values": {"band_gap_eV": 1.77, "gap_type": "direct", "valence_top_at": "Γ", "conduction_bottom_at": "Γ", "least_direct_gap_eV": 1.77, "band_gap_with_spin_orbit_eV": 1.76}, "ground_state": {"method": "r²SCAN", "program": "dft", "energy_above_hull_meV_per_atom": 21, "band_gap_eV": 1.21, "magnetic_order": "none"}, "notes_on_the_results": {"notes": ["The gap with spin–orbit coupling is HSE06's, less the 0.01 eV that the coupling takes from the gap in r²SCAN on this structure.", "The remaining notes are on the crystal's structure and ground state.", "The crystal lies 21 meV per atom above another structure of this formula, one built by analogy with a form of KZnP, in space group P6_3/mmc."]}, "run_times": {"this_property": ["HSE06 single point with band energies (6 atoms, 128 k-points, bands at 3 k-points): 14 s on 16 vCPUs (AMD EPYC).", "r²SCAN+SOC single point with band energies (6 atoms, 96 k-points, with a search for the band edges over many further k-points): 6 s on 16 vCPUs (AMD EPYC).", "Together these used 5.3 vCPU-minutes.", "Of these, the runs added for a study of the band edges with spin–orbit coupling (methods run: r²SCAN+SOC) used 96 vCPU-seconds.", "A calculation may also rest on runs that weren't added for it."]}}